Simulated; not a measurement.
{"formula": "La4Zn7Ge6", "space_group": "C2/m", "property": "relaxed structure and formation energy", "method": {"name": "r²SCAN", "program": "dft", "known_error": "On alloys and other crystals with few anions or none in our tests, it missed measured formation enthalpies by 0.05 eV per atom and volumes by 1.5% on average. Its competing phases and elements may have used any of our builds. Put on one zero, their energies agreed within 0.13 meV per atom in nine of ten, but about one magnetic run in fifty ended in another state."}, "notes": ["A learned potential took the relaxation's first steps, and DFT finished it. No distortion of lower symmetry was looked for, except any that an order of spins or orbitals brings, so the crystal may be unstable against one.", "The hull is built from a list of measured and predicted phases of these elements, in the same method. Most of those were relaxed by a learned potential and then loosely by DFT, which in a few left the potential's cell as it was.", "The states at the Fermi level are averaged over about 0.1 eV.", "A label such as La1 counts that element's sites, in the structure's order.", "The formation energy is relative to double hcp La, hcp Zn and diamond Ge.", "Our list of phases has no other structure of this formula, so none was compared."], "values": {"formation_energy_eV_per_atom": -0.556, "energy_above_hull_meV_per_atom": 61, "cohesive_energy_eV_per_atom": 3.46, "band_gap_eV": 0.0, "states_at_fermi_level_per_eV_per_atom": 0.35, "unenhanced_sommerfeld_coefficient_mJ_per_K2_per_mol_of_atoms": 0.83, "density_g_per_cm3": 6.75, "volume_Å3_per_atom": 20.98, "magnetic_order": "none", "dimensions_of_bonding": 3, "is_polar": false, "nearest_neighbours_Å": {"Zn–Ge": 2.47, "La–Ge": 3.11}, "neighbours": {"La1": "6 Ge (3 at 3.12, 2 at 3.14 and 1 at 3.22 Å) and 8 Zn at 3.36 to 3.56 Å", "La2": "6 Ge at 3.11 to 3.50 Å, 7 Zn at 3.17 to 3.35 Å and 2 La at 3.76 Å", "Zn1": "4 Ge at 2.72 Å, 4 Zn at 2.99 Å and 4 La (2 at 3.27 and 2 at 3.47 Å)", "Zn2": "4 Ge (2 at 2.47, 1 at 2.62 and 1 at 2.89 Å), 5 La (2 at 3.17, 1 at 3.36 and 2 at 3.56 Å) and 2 Zn at 3.40 Å", "Zn3": "4 Ge (1 at 2.63, 1 at 2.70 and 2 at 2.71 Å), 3 Zn (1 at 2.94 and 2 at 2.99 Å) and 5 La (3 at 3.35 and 2 at 3.53 Å)", "Zn4": "4 Ge (1 at 2.52, 1 at 2.62 and 2 at 2.70 Å), 2 Zn at 2.77 and 2.94 Å and 3 La (1 at 3.33 and 2 at 3.49 Å) [2 more Zn at 3.40 Å]", "Ge1": "5 Zn (2 at 2.70, 2 at 2.71 and 1 at 2.89 Å) and 4 La (2 at 3.11, 1 at 3.12 and 1 at 3.24 Å)", "Ge2": "4 Zn (2 at 2.47, 1 at 2.52 and 1 at 2.62 Å) and 4 La (2 at 3.12, 1 at 3.22 and 1 at 3.50 Å)", "Ge3": "5 Zn at 2.62 to 2.72 Å and 4 La (2 at 3.12 and 2 at 3.14 Å)"}, "shortest_distances_of_other_pairs_Å": {"Ge–Ge": 3.33}, "lowest_mixture_of_other_formulas": [{"formula": "La3Zn4Ge4", "space_group": "Immm", "share_of_atoms": 0.588, "formation_energy_eV_per_atom": -0.694, "structure_is_from": "OQMD"}, {"formula": "La2Zn6Ge3", "space_group": "P-62m", "share_of_atoms": 0.314, "formation_energy_eV_per_atom": -0.513, "structure_is_from": "the Materials Project"}, {"formula": "La2Zn3Ge6", "space_group": "Cmcm", "share_of_atoms": 0.098, "formation_energy_eV_per_atom": -0.484, "structure_is_from": "the Materials Project"}], "energy_above_that_mixture_meV_per_atom": 61}, "structure": {"cell": {"a": 16.394, "b": 4.29, "c": 12.176, "beta": 123.59}, "sites": [["La", "4i", 0.1223, 0, 0.3409], ["La", "4i", 0.2336, 0, 0.1132], ["Zn", "2a", 0, 0, 0], ["Zn", "4i", 0.2062, 0, 0.6627], ["Zn", "4i", 0.4351, 0, 0.1059], ["Zn", "4i", 0.4665, 0, 0.3678], ["Ge", "4i", 0.1039, 0, 0.794], ["Ge", "4i", 0.3525, 0, 0.456], ["Ge", "4i", 0.3913, 0, 0.8572]], "relaxed_in": "r²SCAN", "before_relaxation": {"source": "a guess, made by putting other elements into another crystal's structure, and relaxing or resizing it with learned potentials", "space_group": "C2/m", "cell": {"a": 16.409, "b": 4.315, "c": 12.132, "beta": 123.53}, "sites": [["La", "4i", 0.1224, 0, 0.3396], ["La", "4i", 0.2336, 0, 0.1163], ["Zn", "2a", 0, 0, 0], ["Zn", "4i", 0.1999, 0, 0.661], ["Zn", "4i", 0.4384, 0, 0.1111], ["Zn", "4i", 0.4672, 0, 0.3667], ["Ge", "4i", 0.1037, 0, 0.7977], ["Ge", "4i", 0.3525, 0, 0.4572], ["Ge", "4i", 0.3903, 0, 0.8593]]}}, "notes_on_the_results": {"notes": ["The relaxed crystal is itself among the listed phases, one built by analogy with a form of La₄Mg₇Ge₆.", "No lower state came from starting with parallel or opposed spins."]}, "run_times": {"relaxation_and_ground_state": ["The learned potential PET-MAD, first guess at the structure, which DFT may not use (17 atoms): 10 s on 4 vCPUs (Intel Xeon).", "r²SCAN single point (17 atoms, 36 k-points, spin-polarised): 45 s on 4 vCPUs (Intel Xeon).", "r²SCAN single point, 12 runs: from 8 s (17 atoms, 240 k-points) to 57 s (34 atoms, 72 k-points, spin-polarised, light settings) on 16 vCPUs, summing to 4.5 min.", "r²SCAN relaxation (17 atoms, 108 k-points, 6 steps): 32 s on 16 vCPUs (Intel Xeon).", "r²SCAN single point with band energies (17 atoms, 135 k-points, bands at 180 k-points): 52 s on 16 vCPUs (Intel Xeon).", "Together these used 98 vCPU-minutes."]}}